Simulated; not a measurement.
{"kind": "the pinning of a ferroelectric domain wall by a point defect", "material": "HfO₂", "phase": "the polar orthorhombic phase (Pca2₁), with its long axis a, its polar and spacer layers of oxygen stacked along b, and its polar axis c. Its non-polar parent is taken as the cubic fluorite", "condition": "on its own relaxed lattice", "wall": "180° wall on (010), with the tetragonal pattern reversed and the polar layers in register, which is locally Pbca", "domains": "B is A under the operation (a,b,−c) about a cation's site of the cubic fluorite. The tetragonal pattern is the oxygen columns' alternating shift along a.", "route": "As the wall moves, each oxygen stays within its own tetrahedron of cations. A layer at the wall can shear into the monoclinic phase, which may be lower, and isn't counted as a form of this wall.", "defect": "a vacancy of O, with a charge of +2", "site": "at (0.25, 0.25, 0.25) of the non-polar parent's cell. The oxygen's site has 4 cation neighbours in A and 4 in B", "method": "Plane-wave PAW DFT at 0 K, with no applied field and no zero-point energy, in our DFT code, whose builds are named with the runs below. The main method is r²SCAN+rVV10, on whose forces the structures were relaxed. The periodic cell has 168 sites and two walls, and is 35 Å long. Its vectors are held at the clean cell's, midway through a step. The defect repeats every 7.3 Å along the wall, one to 53 Å², and every energy is for that area. A uniform background balances its charge, with no correction. Its images make a charged sheet, whose field can attract a wall that is more polarisable than a domain. One wall was put at 4 places, 5.0 Å apart. At each, the defect began on its own site, wherever the switching had carried that, and its diffusion wasn't searched. Deep in a domain the defect lies 10.0 Å or more from either wall. Each time DFT relaxed it, the learned potential PET-MAD then relaxed 11 shaken copies, and DFT tried the lowest other forms that it found, and those from the wall's other places, if any. PET-MAD also relaxed up to 20 starts each time with one nearby oxygen moved by about 1 Å. DFT tried up to three low forms from those, and any like forms from the other places, short of a hop, which lowered none of the structures. A wall's stated distance leaves out any slide or lean of under a fifth of a step. At its lowest place, the host's moves and any empty site count from a clean cell whose wall lies only about there, which can shift them by 0.1 Å or more. A climbing elastic band joins each place to the next. It began on the clean wall's path, and on another too where PET-MAD found a lower one from other orders of the moving rows. The values in r²SCAN, PBEsol, LDA and HSE06 are single points on the main method's structures, stretched to each one's own lattice, which tend to agree better than separate relaxations would. Our DFT code's energies are on a shifted 2×2×1 k-mesh, at a cutoff of 540 eV (510 in HSE06). Its search for lower electronic states was on for each of those points, which were closed shells, without spin.", "numerical_checks": "For 55 cases in AlN, GaN and ZnO, a cell of 1.5 or 2 times the area, with longer columns, changed 54 bindings by 0.012 eV on average (7% of their mean size, and 0.15 eV at most, though some under 0.04 eV rose by half or more), and one by 0.22 eV, or 46% (GaN's N vacancy with a charge of +3, which took another form in the wider cell). But the barrier through the defect, less the clean wall's, fell in 46 of the 47 that have one, on average by about 100% of its mean size, and in nine enough to change its sign. For three defects in PbTiO₃, at 2.25 times the area, those two changes were 27% and 87%. For six at HfO₂'s Pbca wall, at twice the area, they were 7% and 104%, and for a charged vacancy the second changed sign. At another of HfO₂'s (010) walls three bindings fell by 8 to 38%, most for a charged vacancy that had held the wall partway through a step. So barriers, and such bindings, hold only for the cell that is named. Other walls of fluorites, and the niobates, hadn't been compared so. In 16 cases VASP's bindings on the same structures differed by 4% on average. Three times as many shaken copies changed none of 15 defects in AlN, HfO₂ and PbTiO₃ by over 1 meV, but shakes can miss a lower form altogether. Only fluorites can have had such starts, and the method says if they did. ", "series": ["The 180° wall on (010), with the tetragonal pattern reversed and the polar layers in register, which is locally Pbca, moving so that each oxygen stays within its own tetrahedron of cations, in HfO₂, on its own relaxed lattice, with a defect at (0.25, 0.25, 0.25) of the non-polar parent's cell, in a supercell of 168 sites, changing the defect", "The 180° wall on (010), with the tetragonal pattern reversed and the polar layers in register, which is locally Pbca, moving so that each oxygen stays within its own tetrahedron of cations, with a vacancy of O, with a charge of +2, at (0.25, 0.25, 0.25) of the non-polar parent's cell, in a supercell of 168 sites, changing the crystal"], "lab_check": "No measured wall energy, barrier or binding energy was found for HfO₂ or ZrO₂, so these values are unchecked. Of the first twelve 180° walls calculated in Hf₀.₅Zr₀.₅O₂, the main method's lowest is the one that is locally Pbca, which is the one that has been imaged (PMC8814215). That is a weak test, since earlier calculations agree. A preprint's line scans find more La at two of HfO₂'s walls than in the domains (arXiv:2603.15041), and our mark, set beforehand, was that La paired with a vacancy binds by over 0.05 eV at more than half of the walls. It does so at four of the six that were calculated, one of them by only 0.07 eV, and the other two give no binding, since the vacancy hops. That too is weak, as it tests only a sign, and our rule for telling a hop was settled after those runs.", "doubts": ["Some of these results are doubtful; see the notes after them."], "frame": "The wall lies in the xy plane, with the domain A above it and B below, and a step moves it upwards, so that B grows. From the non-polar parent, A's cations are shifted against its anions towards +x, and B's towards −x, and at a 90° wall both towards +z as well. A row is a line of atoms along x.", "meanings": "The binding energy is how far the lowest of the wall's places lies below the defect deep in the domain that it prefers. It's about zero or negative for a defect that repels the wall. It's counted from the named site, and another may be far lower even in a domain.", "binding_energy_eV": {"r²SCAN+rVV10": -0.004, "r²SCAN": -0.003, "PBEsol": -0.003, "LDA": -0.005, "HSE06": -0.002}, "energy_deep_in_B_less_that_deep_in_A_eV": {"r²SCAN+rVV10": 0.0, "r²SCAN": 0.0, "PBEsol": 0.0, "LDA": 0.001, "HSE06": 0.0}, "clean_wall's_barrier_eV": {"r²SCAN+rVV10": 2.124, "r²SCAN": 2.063, "PBEsol": 1.937, "LDA": 1.975, "HSE06": 1.934}, "barrier_of_the_step_through_the_defect_upwards_and_downwards_eV": {"r²SCAN+rVV10": [1.424, 1.45], "r²SCAN": [1.44, 1.469], "PBEsol": [1.271, 1.316], "LDA": [1.189, 1.25], "HSE06": [1.269, 1.313]}, "agreement": "Every method puts the defect's binding energy to the wall within 0.02 of zero. The methods agree on the sign of the barrier of the step through the defect, as the mean of its two directions, less the clean wall's, and span 19% of the largest value.", "as_the_wall_passes": {"states": ["defect deep in A", "wall 5.0 Å below the defect", "top of band 1, after a hop", "wall 0.0 Å above the defect", "top of band 2", "wall 5.0 Å above the defect", "top of band 3", "wall 10.0 Å above the defect", "defect deep in B"], "energies_eV": {"r²SCAN+rVV10": [0.0, 0.058, 0.647, 0.092, 1.516, 0.065, 2.057, 0.004, 0.0], "r²SCAN": [0.0, 0.061, 0.643, 0.093, 1.533, 0.064, 2.049, 0.003, 0.0], "PBEsol": [0.0, 0.062, 0.553, 0.106, 1.377, 0.061, 1.857, 0.003, 0.0], "LDA": [0.0, 0.068, 0.515, 0.126, 1.315, 0.065, 1.788, 0.005, 0.001], "HSE06": [0.0, 0.069, 0.534, 0.11, 1.379, 0.066, 1.835, 0.001, 0.0]}}, "in_r²SCAN+rVV10": {"clean_wall_energy_mJ_per_m2": -39, "single_domain": {"lattice_Å": {"a": 5.231, "b": 5.018, "c": 5.043}, "change_of_polarisation_as_the_wall_passes_by_Berry_phases_µC_per_cm2": 108.0}, "deep_in_A": {"a vacancy of O": {"distances_of_the_nearest_counter_ions_from_the_empty_site_Å": [2.13, 2.34, 2.44, 2.59]}, "furthest_move_of_a_host_atom": "Hf, by 0.44 Å"}, "deep_in_B": {"a vacancy of O": {"distances_of_the_nearest_counter_ions_from_the_empty_site_Å": [2.12, 2.34, 2.44, 2.59]}, "furthest_move_of_a_host_atom": "Hf, by 0.44 Å"}, "at_the_lowest_of_the_wall's_places": {"a vacancy of O": {"distances_of_the_nearest_counter_ions_from_the_empty_site_Å": [2.13, 2.34, 2.44, 2.59]}, "furthest_move_of_a_host_atom": "Hf, by 0.45 Å"}}, "from_the_last_filled_level_to_the_first_empty_one_on_the_k-mesh_deep_in_A_deep_in_B_and_at_the_lowest_place_eV": {"about": "The charged sheet bends the bands across this cell, which can narrow these by 1 eV or more, and in a squat cell its images can widen them. So they're neither the crystal's gap nor a lone defect's level.", "r²SCAN+rVV10": [3.48, 3.48, 3.46], "HSE06": [4.45, 4.46, 4.43], "with_the_walls_and_no_defect": {"r²SCAN+rVV10": 5.1, "HSE06": 6.25}}, "structure_in_r²SCAN+rVV10": {"about": "The atoms within 3.9 Å of the defect at the lowest of the wall's places, in Å from it.", "atoms": ["Hf -1.164 1.409 1.092", "O -2.132 -0.229 0.015", "Hf -1.216 -1.316 -1.504", "O 0.547 -0.526 -2.234", "O 2.404 -0.170 -0.081", "O 0.089 -2.399 -0.274", "Hf 1.448 -1.636 1.076", "O 0.110 2.517 -0.421", "O 0.447 -0.588 2.454", "Hf 1.544 1.275 -1.643", "O 0.661 1.917 1.913", "O -2.031 0.430 -2.447", "O -1.973 0.506 2.677", "O -2.426 2.357 -0.338", "O -1.934 -2.148 2.021", "O 2.666 2.430 -0.358", "O -2.378 -2.802 -0.358", "O 0.430 1.977 -3.130"]}, "notes_on_the_results": {"doubts": ["In 1 of the 9 states, which are marked below, an atom has entered the vacancy's cage of counter-ions or gone over halfway to its site, or lies over 1.8 Å off the clean wall's path. Their energies include that hop, so no binding, barrier or difference between the domains is given that would rest on them.", "Band 1 has more humps than its images resolve, so a lower form or path may have been missed.", "Band 1 passes a form that lies at least 111 meV below both its ends (16% of its height), which the values leave out.", "Band 1 has a well on its way. Between its images the highest climbs, upwards and downwards, are 0.70 and 0.55 eV in r²SCAN+rVV10, while the other values count only its top and its ends."]}, "run_times": ["r²SCAN+rVV10 relaxation of the unit cell in our DFT code, with starts or steps proposed by the learned potential PET-MAD, and its Berry phases (12 atoms): 73 s on 8 vCPUs (AMD EPYC).", "r²SCAN+rVV10 relaxations and elastic bands of a clean wall in our DFT code, with starts or steps proposed by the learned potential PET-MAD and a rough term for long-range fields (84 atoms): 2,185 s on 16 vCPUs (AMD EPYC).", "r²SCAN+rVV10 single points in our DFT code, with a search for lower electronic states, 3 runs (84 to 168 atoms): 265 to 1,501 s each on 16 vCPUs (AMD EPYC).", "r²SCAN+rVV10 relaxations and elastic bands of the clean wall in the defect's cell, in our DFT code, with starts or steps proposed by the learned potential PET-MAD (168 atoms): 2,914 s on 16 vCPUs (AMD EPYC).", "r²SCAN+rVV10 relaxations of the defect with the wall at one place, in our DFT code, with starts or steps proposed by the learned potential PET-MAD, 6 runs (167 atoms): 321 to 1,061 s each on 16 vCPUs (AMD EPYC, AMD EPYC 9755, Intel Xeon).", "r²SCAN+rVV10 relaxations in our DFT code, where the defect's forms at the wall's places differed, from each other's: 5 s on 16 vCPUs (AMD EPYC 9755).", "a search by the learned potential PET-MAD for forms of the defect with one anion moved far, and r²SCAN+rVV10 relaxations in our DFT code of any low ones, 6 runs: 161 to 308 s each on 16 vCPUs (AMD EPYC, Intel Xeon).", "r²SCAN+rVV10 elastic bands of one step of the wall, in our DFT code, with starts or steps proposed by the learned potential PET-MAD, 3 runs (167 atoms): 3,570 to 8,537 s each on 16 vCPUs (AMD EPYC, Intel Xeon).", "r²SCAN+rVV10 elastic band in our DFT code, repeated with more images, with starts or steps proposed by the learned potential PET-MAD (167 atoms): 2,060 s on 16 vCPUs (AMD EPYC).", "r²SCAN relaxation of the unit cell in our DFT code, with starts or steps proposed by the learned potential PET-MAD, and its Berry phases (12 atoms): 61 s on 8 vCPUs (AMD EPYC).", "r²SCAN single points in our DFT code, with a search for lower electronic states, 2 runs (167 to 168 atoms): 803 to 1,882 s each on 16 vCPUs (Intel Xeon).", "PBEsol relaxation of the unit cell in our DFT code, with starts or steps proposed by the learned potential PET-MAD, and its Berry phases (12 atoms): 63 s on 8 vCPUs (AMD EPYC).", "PBEsol single points in our DFT code, with a search for lower electronic states, 2 runs (167 to 168 atoms): 190 to 548 s each on 16 vCPUs (Intel Xeon).", "LDA relaxation of the unit cell in our DFT code, with starts or steps proposed by the learned potential PET-MAD, and its Berry phases (12 atoms): 55 s on 8 vCPUs (AMD EPYC).", "LDA single points in our DFT code, with a search for lower electronic states, 2 runs (167 to 168 atoms): 209 to 1,146 s each on 16 vCPUs (AMD EPYC, Intel Xeon).", "HSE06 relaxation of the unit cell in our DFT code, with starts or steps proposed by the learned potential PET-MAD (12 atoms): 63 s on 8 vCPUs (AMD EPYC).", "HSE06 single points in our DFT code, with a search for lower electronic states, 2 runs (167 to 168 atoms): 111 to 187 s each on one H100."]}